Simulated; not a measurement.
{"formula": "Rb2ZrTe3", "space_group": "P2_1/c", "property": "effective masses", "method": {"name": "r²SCAN+rVV10 without spin–orbit coupling or phonons, as the bare bands' conductivity masses, averaged over each edge's carriers at 300 K", "program": "The DFT code and BoltzTraP2 26.3.1", "known_error": "In our tests against HSE06 with spin–orbit coupling, r²SCAN's mean masses were 8% off for the electrons of 12 semiconductors and 13% off for the holes of nine, which were mostly too light."}, "notes": ["A carrier's mass is the harmonic mean over directions.", "The distance to the next band is the least at one k-point, among the states within 0.1 eV of the edge.", "Spin–orbit coupling on its heavy atoms can change the masses markedly.", "Coordinates of k are in the reciprocal axes of the conventional cell.", "The remaining notes are on the crystal's structure and ground state.", "Without spin–orbit coupling, a narrow gap in r²SCAN+rVV10 of a compound of Sb, Te, Hg or Tl can be too wide as well as too narrow."], "caution": "The crystal's structure or ground state is in some doubt; see the notes after the results.", "values": {"electron_mass_mₑ": 0.59, "electron_masses_by_direction_mₑ": {"along c": 0.23, "along b": 1.6, "normal to the bc plane": 12}, "electron_density_of_states_mass_mₑ": 1.1, "effective_density_of_conduction_states_at_300_K_per_cm3": 3.1e+19, "conduction_bottom_at": "Γ", "distance_to_the_next_conduction_band_eV": 0.02, "hole_mass_mₑ": 0.99, "hole_masses_by_direction_mₑ": {"along c": 0.39, "along b": 2.8, "normal to the bc plane": 8.7}, "hole_density_of_states_mass_mₑ": 4.1, "effective_density_of_valence_states_at_300_K_per_cm3": 2.1e+20, "valence_top_at": "zone-boundary point k = (0.5, 0, 0)", "distance_to_the_next_valence_band_eV": 0.0}, "structure": {"cell": {"a": 9.951, "b": 14.031, "c": 6.978, "beta": 110.76}, "sites": [["Rb", "4e", 0.0955, 0.1289, 0.1327], ["Rb", "4e", 0.346, 0.0578, 0.6897], ["Zr", "4e", 0.2929, 0.7461, 0.3072], ["Te", "4e", 0.0865, 0.647, -0.032], ["Te", "4e", 0.2746, 0.5848, 0.5714], ["Te", "4e", 0.4775, 0.1808, 0.3074]], "relaxed_in": "r²SCAN+rVV10", "starting_structure": "a calculated one from the Materials Project"}, "ground_state": {"method": "r²SCAN+rVV10", "program": "dft", "energy_above_hull_meV_per_atom": 0, "magnetic_order": "none"}, "notes_on_the_results": {"notes": ["The remaining notes are on the crystal's structure and ground state.", "Learned potentials relaxed some other structures of this formula and put them higher, and DFT didn't calculate them, so one may still be lower."]}, "run_times": {"this_property": ["r²SCAN+rVV10 single point with band energies, 7 runs (24 atoms, 40 k-points): from 18 s (bands at 1 k-point) to 2.8 min (bands at 320 k-points) on 16 vCPUs (AMD EPYC), summing to 10 min.", "BoltzTraP2, band interpolation and Boltzmann transport (24 atoms, 10 bands, 741 irreducible k-points): 25 s on 4 vCPUs (AMD EPYC).", "Together these used 2.8 vCPU-hours."]}}